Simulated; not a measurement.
{"formula": "C14H14Cl2N4Zn", "space_group": "P2_1", "property": "band gap under pressure", "method": {"name": "r²SCAN+rVV10, from cells of slightly less and more volume with the shape and atoms relaxed, at 0 K", "program": "dft", "known_error": "In our tests of r²SCAN on nine mostly stiff crystals without moments, the gap's dE/d ln V was on average 1.0 eV from the measured one and its dE/dP 7 meV per GPa, though a soft crystal's error per GPa can be many times that."}, "notes": ["Its molecules, chains or layers are only weakly bound to one another, so the modulus, and any slope per GPa, is rough.", "The remaining notes are on the crystal's structure and ground state.", "The gap in r²SCAN+rVV10 is typically 20 to 30% too narrow, by our tests."], "structure": {"cell": {"a": 7.494, "b": 10.89, "c": 8.915, "beta": 96.53}, "sites": [["Zn", "2a", 0.1918, -0.0004, 0.2996], ["C", "2a", 0.0547, 0.279, 0.7532], ["C", "2a", 0.1445, 0.4775, 0.231], ["C", "2a", 0.1459, 0.5524, 0.9638], ["C", "2a", 0.1966, 0.489, 0.3849], ["C", "2a", 0.1981, 0.2351, 0.8521], ["C", "2a", 0.2101, 0.5586, 0.1296], ["C", "2a", 0.2469, 0.3323, 0.9476], ["C", "2a", 0.2565, 0.9563, 0.6284], ["C", "2a", 0.3122, 0.5824, 0.439], ["C", "2a", 0.3273, 0.6519, 0.1844], ["C", "2a", 0.3567, 0.8917, 0.7437], ["C", "2a", 0.3773, 0.6649, 0.3389], ["C", "2a", 0.4642, 0.814, 0.6701], ["C", "2a", 0.4993, 0.7681, 0.3993], ["N", "2a", 0.0173, 0.3952, 0.7871], ["N", "2a", 0.1361, 0.4266, 0.9069], ["N", "2a", 0.2977, 0.9198, 0.4933], ["N", "2a", 0.4265, 0.8333, 0.521], ["H", "2a", 0.0234, 0.7336, 0.3399], ["H", "2a", 0.0103, 0.5907, 0.9422], ["H", "2a", 0.0536, 0.404, 0.1908], ["H", "2a", 0.1459, 0.4246, 0.4624], ["H", "2a", 0.1576, 0.0275, 0.6334], ["H", "2a", 0.2329, 0.6058, 0.898], ["H", "2a", 0.2588, 0.1453, 0.8568], ["H", "2a", 0.3498, 0.5916, 0.5597], ["H", "2a", 0.353, 0.9025, 0.8636], ["H", "2a", 0.3508, 0.3415, 0.0406], ["H", "2a", 0.3772, 0.7167, 0.1064], ["H", "2a", 0.3694, 0.2335, 0.5529], ["H", "2a", 0.4352, 0.2473, 0.2887], ["H", "2a", 0.4805, 0.3343, 0.689], ["Cl", "2a", 0.0778, 0.1775, 0.3696], ["Cl", "2a", 0.3943, 0.0206, 0.1349]], "relaxed_in": "r²SCAN+rVV10", "starting_structure": "a measured one from the Crystallography Open Database"}, "values": {"gap_slope_with_pressure_meV_per_GPa": -115, "gap_slope_with_log_volume_eV": 1.54, "least_direct_gap_slope_with_log_volume_eV": 1.56, "hydrostatic_bulk_modulus_GPa": 13.5}, "ground_state": {"method": "r²SCAN+rVV10", "program": "dft", "energy_above_hull_meV_per_atom": 222, "band_gap_eV": 4.45, "magnetic_order": "none"}, "notes_on_the_results": {"notes": ["With 2% less and more volume (steps of 0.02 in ln V), and the shape and atoms relaxed, the pressure changes by +0.29 and −0.25 GPa, which is a bulk modulus of 13.5 GPa. Each 1% of volume changes a by 0.48%, b by 0.31% and c by 0.24%, and the angles too.", "The r²SCAN+rVV10 gap changes by −32 meV when squeezed and by +30 meV when stretched, so dE/d ln V is 1.54 eV and dE/dP is −114.7 meV per GPa.", "The least direct gap changes by −32 meV when squeezed and by +30 meV when stretched, so its dE/d ln V is 1.56 eV and its dE/dP is −115.8 meV per GPa."]}, "run_times": {"this_property": ["r²SCAN+rVV10 relaxation in a fixed cell, 7 runs (70 atoms, 60 k-points): from 43 s (1 step) to 3.6 min (9 steps) on 16 vCPUs (AMD EPYC), summing to 16 min.", "r²SCAN+rVV10 single point with band energies, 3 runs (70 atoms, 16 k-points, bands at 59 k-points): 43 to 48 s each on 16 vCPUs (AMD EPYC), summing to 2.3 min.", "Together these used 5.0 vCPU-hours."]}}